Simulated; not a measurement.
{"series": "Scattering at one chosen face of each conductor, with one of its outermost Ni atoms missing from the cell", "what_changes": "the conductor, and with it the face", "about": "These values are gathered from the members' own records, and the series may have further members that aren't given here. A pair of members is compared in the methods that have both. The methods disagree on it if two put it in opposite orders, each by more than any stated margin, and it's otherwise too close to tell if one is within that margin. Signs are counted likewise. A percentage is null where the mean size is within the margin. Agreement between methods doesn't show that they're right.", "quantities": [{"quantity": "the defect's cross-section, in Å²", "methods_and_checks": ["Plane-wave PAW DFT in the DFT code gave the probabilities with which the face reflects each Bloch state at the Fermi level of a half-infinite crystal into each other one. Boltzmann's equation then gave what that costs a current along the face, with the crystal's own band velocities and one mean free path for all states. Nothing is fitted. Structures were relaxed in r²SCAN (with rVV10 under a sheet), in cells about 1 nm wide, but for steps and ordered layers. A learned potential first relaxed any defects and roughness, and annealed or melted any cover that was laid at random, which may have ordered. All methods share those structures. Faces and their endings were chosen by their geometry, and not by their energies. drift_lost is 0 for a face that keeps every electron's velocity along it, and 1 for a diffuse one, and it passes 1 where electrons are turned back. One minus it is the specularity that gives a thick film the same resistivity under Fuchs' boundary condition on this crystal's own Fermi surface. That isn't the one that the free-electron formula would fit, nor the share that keeps its wavevector. The added resistivity times the thickness is for one such face on a film that is much thicker than the mean free path, and doesn't depend on that path. Both are means over the current's directions in the face, unless one is named. A point defect's cross-section is the rise in drift_lost over the flat bare face's, times the area for each defect. The atoms are frozen. Left out are roughness on scales beyond the cell, any conduction by surface states or by a covering layer itself, collisions while an electron lingers at the face, and a thin film's own quantised bands. This method missed its lab check. The main method differed from 14 measured rises in resistivity of thin single-crystal films, of 6 elemental metals, by a factor of 1.8 on average (all too low), with a guessed roughness or cover and the other face diffuse. In the one magnet it was over fourfold too low. It differed from 12 measured effects of covering or roughening a face by a factor of 2.0 on average, and on differences between one metal's covers did hardly better than predicting none. Nearly all of those measurements are from one laboratory. No compound has a firm check. Earlier calculations of scattering at faces missed too. For adsorbates in eight small cells, a cutoff of 570 eV, a thicker slab and a denser self-consistent mesh each moved drift_lost by at most 1.5%, four times the summed k-points by at most 3% (but one bare face's by 7%), and a deeper and finer relaxation by at most 6%. Cells 1.5 times as wide moved it by at most 3% for four rough faces and by +13% for an oxidised one, and raised four lone adsorbates' cross-sections by 0 to 23%. A smearing of 0.2 eV can itself change a face's reflections. Quantum wave packets, in tight-binding models fitted to DFT, were run on wide unrelaxed films 4 to 10 nm thick, with a lifetime of 15 fs. Their rise over the bulk's resistivity was the following multiple of this model's for the same finite film: 1.07 to 1.4 for rough Cu(111) and Cu(100), 1.4 to 1.6 for rough Rh(111), 1.6 to 2.4 for rough Mo(100), 0.8 to 0.9 for flat Cu(111), 1.2 to 1.3 for flat Rh(111), and 1.6 to 1.9 for flat Mo(100). On flat Cu(100) they gave a rise of 2 to 4%, where this model gives under 0.5%."], "members": [{"member": "NiAl(110)", "note": "It has one in each 93 Å².", "r²SCAN": 16.8, "PBEsol": 16.0, "LAK": 16.4}, {"member": "NiSi(010)", "note": "It has one in each 114 Å².", "r²SCAN": 22.3, "PBEsol": 20.2, "LAK": 22.9}, {"member": "NiSi2(111), ending in Si that lies 0.78 Å above the next layer, of Ni", "note": "It has one in each 151 Å².", "r²SCAN": 11.1, "PBEsol": 11.0, "LAK": 10.8}], "agreement": {"margin": 1.5, "all methods": {"on_each_member's_sign": {"agree": 3, "disagree": 0}, "on_each_pair's_order": {"agree": 3, "disagree": 0}}, "PBEsol against r²SCAN": {"on_each_member's_sign": {"agree": 3, "disagree": 0}, "on_each_pair's_order": {"agree": 3, "disagree": 0}, "mean_difference": -1.0, "mean_absolute_difference_as_percent_of_the_mean_size": 6.0, "mean_absolute_difference_in_changes_between_members_as_percent_of_their_mean_size": 17.9}, "LAK against r²SCAN": {"on_each_member's_sign": {"agree": 3, "disagree": 0}, "on_each_pair's_order": {"agree": 3, "disagree": 0}, "mean_difference": -0.0333, "mean_absolute_difference_as_percent_of_the_mean_size": 2.6, "mean_absolute_difference_in_changes_between_members_as_percent_of_their_mean_size": 8.9}}}, {"quantity": "the rise in resistivity times thickness for one defect on each nm², in µΩ cm nm", "methods_and_checks": ["Plane-wave PAW DFT in the DFT code gave the probabilities with which the face reflects each Bloch state at the Fermi level of a half-infinite crystal into each other one. Boltzmann's equation then gave what that costs a current along the face, with the crystal's own band velocities and one mean free path for all states. Nothing is fitted. Structures were relaxed in r²SCAN (with rVV10 under a sheet), in cells about 1 nm wide, but for steps and ordered layers. A learned potential first relaxed any defects and roughness, and annealed or melted any cover that was laid at random, which may have ordered. All methods share those structures. Faces and their endings were chosen by their geometry, and not by their energies. drift_lost is 0 for a face that keeps every electron's velocity along it, and 1 for a diffuse one, and it passes 1 where electrons are turned back. One minus it is the specularity that gives a thick film the same resistivity under Fuchs' boundary condition on this crystal's own Fermi surface. That isn't the one that the free-electron formula would fit, nor the share that keeps its wavevector. The added resistivity times the thickness is for one such face on a film that is much thicker than the mean free path, and doesn't depend on that path. Both are means over the current's directions in the face, unless one is named. A point defect's cross-section is the rise in drift_lost over the flat bare face's, times the area for each defect. The atoms are frozen. Left out are roughness on scales beyond the cell, any conduction by surface states or by a covering layer itself, collisions while an electron lingers at the face, and a thin film's own quantised bands. This method missed its lab check. The main method differed from 14 measured rises in resistivity of thin single-crystal films, of 6 elemental metals, by a factor of 1.8 on average (all too low), with a guessed roughness or cover and the other face diffuse. In the one magnet it was over fourfold too low. It differed from 12 measured effects of covering or roughening a face by a factor of 2.0 on average, and on differences between one metal's covers did hardly better than predicting none. Nearly all of those measurements are from one laboratory. No compound has a firm check. Earlier calculations of scattering at faces missed too. For adsorbates in eight small cells, a cutoff of 570 eV, a thicker slab and a denser self-consistent mesh each moved drift_lost by at most 1.5%, four times the summed k-points by at most 3% (but one bare face's by 7%), and a deeper and finer relaxation by at most 6%. Cells 1.5 times as wide moved it by at most 3% for four rough faces and by +13% for an oxidised one, and raised four lone adsorbates' cross-sections by 0 to 23%. A smearing of 0.2 eV can itself change a face's reflections. Quantum wave packets, in tight-binding models fitted to DFT, were run on wide unrelaxed films 4 to 10 nm thick, with a lifetime of 15 fs. Their rise over the bulk's resistivity was the following multiple of this model's for the same finite film: 1.07 to 1.4 for rough Cu(111) and Cu(100), 1.4 to 1.6 for rough Rh(111), 1.6 to 2.4 for rough Mo(100), 0.8 to 0.9 for flat Cu(111), 1.2 to 1.3 for flat Rh(111), and 1.6 to 1.9 for flat Mo(100). On flat Cu(100) they gave a rise of 2 to 4%, where this model gives under 0.5%."], "members": [{"member": "NiAl(110)", "note": "It has one in each 93 Å².", "r²SCAN": 2.32, "PBEsol": 2.21, "LAK": 2.29}, {"member": "NiSi(010)", "note": "It has one in each 114 Å².", "r²SCAN": 4.85, "PBEsol": 4.4, "LAK": 4.99}, {"member": "NiSi2(111), ending in Si that lies 0.78 Å above the next layer, of Ni", "note": "It has one in each 151 Å².", "r²SCAN": 3.36, "PBEsol": 3.12, "LAK": 3.38}], "agreement": {"margin": 0.2, "all methods": {"on_each_member's_sign": {"agree": 3, "disagree": 0}, "on_each_pair's_order": {"agree": 3, "disagree": 0}}, "PBEsol against r²SCAN": {"on_each_member's_sign": {"agree": 3, "disagree": 0}, "on_each_pair's_order": {"agree": 3, "disagree": 0}, "mean_difference": -0.267, "mean_absolute_difference_as_percent_of_the_mean_size": 7.6, "mean_absolute_difference_in_changes_between_members_as_percent_of_their_mean_size": 13.4}, "LAK against r²SCAN": {"on_each_member's_sign": {"agree": 3, "disagree": 0}, "on_each_pair's_order": {"agree": 3, "disagree": 0}, "mean_difference": 0.0433, "mean_absolute_difference_as_percent_of_the_mean_size": 1.8, "mean_absolute_difference_in_changes_between_members_as_percent_of_their_mean_size": 6.7}}}]}